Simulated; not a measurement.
{"material": "amorphous SiO₂/largely crystalline HfO₂ with an oxide layer of 50% Mo and 50% Pr", "family": "dipole layers between amorphous silica and largely crystalline hafnia", "design": {"dopant": "Pr", "codopant": "Mo", "share": 50}, "added_cations_1e14_per_cm2": {"Mo": 3.63, "Pr": 3.63}, "method": "Learned potentials made this structure. NEP89 quenched the two films, and PET-MAD relaxed them, and then, with every mass set to 25 u, melted the middle of the stack at 5000 K, held it at 3200 K for 4.5 ps, cooled it to 1400 K in 9 ps and then to 100 K, and relaxed it. r²SCAN in our DFT code at 500 eV (PAW, Γ point, dipole correction) then relaxed it for up to 12 steps, towards 0.12 eV/Å. Atoms tagged 0 stayed where the potentials put them, and those tagged 2 moved as one body. The undoped stacks' and crystalline oxides' values were calculated beforehand in our DFT code, with the same PAW files. A threshold shift is the vacuum step of a blank, which is the same stack with a layer of HfO₂, less this stack's. The learned potential is poor for open 4f shells, so it melted La in place of Pr, and only the DFT relaxation tells the two apart. There Pr is trivalent, with its 4f electrons held in the core, so their levels are left out of the gap.", "check_against_measurements": "This method missed its check: for six elements, differences between mean shifts were 0.32 V off, where 0.25 was allowed and predicting no change gives 0.44. That supports a large change's direction, and not its size. The other quantities are unchecked. No measured shift was compared for Mo. No measured shift was compared for Pr.", "limits": "There is no silicon channel, gate metal or fixed charge, and the layer was put at the interface by hand. The potentials have no explicit long-range electrostatics. PET-MAD's energies favour large dipoles more than r²SCAN's do, so it probably exaggerates differences between layers. The slab's free faces can set its gap. The melt's height is fixed by an assumed volume for each oxide, which the added thickness mostly repeats.", "note": "This is one small glass. Its step scatters from glass to glass by 0.6 to 1.2 V, depending on the layer, so only the mean of many is a prediction. A state's shares are as our DFT code divides it among the atoms, and another division would give other shares.", "caution": "Some of these results are doubtful; see the notes after them.", "zero_of_the_shifts": "The blank only adds HfO₂ to HfO₂, which should shift nothing, yet its vacuum step lies 0.26 ± 0.05 V from that of the stack with no layer, for an unknown cause. So the zero of these shifts is unsure by about that much, and those from the blank were mostly more negative than the measured ones.", "threshold_shift_of_all_cells_V": {"mean": -0.447, "standard_error": 0.077, "cells": 127, "mean_from_the_stack_with_no_layer": -0.185}, "r2SCAN": {"vacuum_step_hafnia_less_silica_eV": -0.567, "slab_gap_eV": 2.429, "highest_filled_state_shares": {"O": 0.95, "Si": 0.0, "Hf": 0.04, "Pr": 0.0, "Mo": 0.0}, "lowest_empty_state_shares": {"O": 0.42, "Si": 0.02, "Hf": 0.0, "Pr": 0.0, "Mo": 0.56}, "threshold_shift_V": -1.361, "largest_force_left_eV_per_angstrom": 0.057, "dopants": {"Mo": {"effective_coordination_number": 3.85, "oxygen_bond_angstrom": 1.768, "share_of_its_oxygens_on_Si": 0.31, "share_of_its_oxygens_on_Hf": 0.12}, "Pr": {"effective_coordination_number": 6.04, "oxygen_bond_angstrom": 2.414, "share_of_its_oxygens_on_Si": 0.26, "share_of_its_oxygens_on_Hf": 0.61}}, "Si_O_Si_bridges": 43, "oxygens_on_one_Si": 10, "O_O_bonds": 0}, "structure_from_the_learned_potentials": {"cell_angstrom": [10.5, 10.5, 30.0], "elements": "O O O O Si O O Si Si Si O O Si O O O O Si Si O O O O O Si Si O Si O O O O O Si Si Si O Si Si Si Si O O O O O O Si O O O O O O O O O O Si Si Si O O Si O O Si O O O Si O O O O O Hf O O Hf O O O O Hf O O O O O O O Hf O Hf O Hf O O Hf O O Hf Hf Hf Hf O Hf Hf O O Hf O O Hf O O O O O O Hf Hf O Hf O O O O O Hf Hf Hf O O Hf O Hf O O Hf O O O O O O O O O Pr O O Mo O O O O O Pr O Mo Pr O O Mo O O Mo Pr", "tags": "10110100000110001001000101100101011111111000110110010101111011101001000121111222212212211111221112221112111221121212212121112112121222221221122211111111111111111111111111", "positions_angstrom": [[4.672, 5.227, 9.986], [8.428, 9.501, 7.323], [1.29, 2.568, 9.484], [1.135, 5.994, 13.463], [6.46, 1.243, 5.847], [7.334, 6.864, 11.873], [7.334, 5.438, 5.564], [0.918, 10.482, 6.361], [5.293, 10.36, 8.092], [8.407, 6.592, 6.022], [3.147, 2.494, 5.93], [9.051, 1.154, 16.452], [6.612, 8.042, 11.003], [2.041, 4.934, 5.9], [6.105, 4.55, 7.814], [6.341, 0.931, 7.439], [5.182, 10.378, 9.691], [0.314, 2.493, 8.174], [7.405, 8.448, 8.019], [1.794, 9.932, 10.048], [0.814, 1.424, 7.083], [8.409, 8.034, 5.192], [5.873, 8.886, 7.63], [6.678, 3.676, 11.769], [0.693, 5.272, 6.768], [5.165, 10.36, 11.319], [5.405, 1.374, 11.826], [3.574, 0.929, 5.975], [9.287, 2.164, 8.567], [5.36, 2.794, 9.63], [3.861, 0.274, 7.451], [3.741, 9.827, 11.837], [2.281, 0.068, 5.463], [0.51, 9.502, 9.156], [0.684, 9.507, 14.139], [1.585, 5.379, 12.074], [4.743, 5.377, 15.147], [1.212, 6.784, 9.47], [9.11, 1.381, 9.982], [5.145, 4.145, 16.082], [2.198, 10.235, 11.588], [7.872, 6.982, 7.514], [10.147, 10.115, 5.412], [5.003, 0.852, 5.177], [6.399, 9.421, 11.828], [0.154, 7.994, 9.575], [0.218, 3.897, 7.433], [6.278, 2.351, 10.89], [1.978, 1.317, 11.772], [9.927, 5.966, 5.997], [1.153, 6.205, 7.995], [5.086, 7.55, 10.815], [7.592, 0.254, 5.186], [1.352, 9.355, 12.664], [3.555, 4.084, 7.94], [7.565, 1.49, 10.402], [2.784, 7.188, 9.678], [8.94, 4.897, 13.175], [1.06, 2.465, 11.11], [6.264, 4.364, 6.182], [3.908, 6.496, 10.599], [9.751, 10.414, 9.66], [0.84, 5.828, 10.706], [4.898, 4.13, 8.854], [9.974, 2.063, 11.197], [6.743, 2.852, 5.732], [3.355, 4.049, 6.315], [1.488, 3.764, 11.958], [0.94, 9.397, 7.565], [4.732, 4.597, 5.626], [8.635, 9.6, 5.714], [7.428, 8.344, 9.646], [4.544, 9.516, 23.008], [3.643, 5.988, 19.419], [8.464, 4.256, 21.23], [7.558, 9.586, 15.717], [1.767, 2.635, 20.75], [7.313, 0.77, 24.767], [2.015, 9.514, 22.802], [0.773, 2.516, 24.39], [7.313, 7.772, 24.779], [1.562, 6.222, 16.158], [7.313, 4.265, 24.774], [4.87, 4.27, 24.816], [4.379, 7.951, 19.132], [4.87, 7.764, 24.819], [4.549, 2.518, 23.003], [8.434, 7.671, 21.157], [8.038, 0.769, 21.002], [6.35, 5.047, 18.878], [3.178, 4.237, 21.207], [3.17, 7.883, 21.061], [6.018, 2.517, 24.396], [9.792, 9.516, 23.01], [4.59, 4.148, 19.522], [4.206, 4.061, 17.416], [7.236, 2.714, 20.726], [4.871, 0.769, 24.819], [7.264, 6.025, 22.818], [6.017, 9.516, 24.4], [0.596, 7.785, 20.903], [0.571, 9.329, 18.797], [1.498, 8.068, 17.302], [0.768, 6.017, 24.392], [4.158, 0.811, 19.306], [1.697, 9.517, 20.643], [1.147, 6.63, 18.793], [3.43, 7.766, 23.287], [6.013, 6.017, 24.4], [7.487, 6.676, 15.637], [6.716, 3.961, 16.383], [8.677, 7.768, 23.301], [3.191, 0.763, 21.135], [7.263, 9.518, 22.814], [7.208, 5.877, 20.641], [4.547, 6.018, 23.0], [10.126, 4.27, 24.821], [8.627, 5.993, 19.075], [2.066, 7.77, 24.766], [5.567, 2.223, 19.633], [9.793, 6.02, 23.006], [1.969, 6.102, 20.635], [7.135, 9.267, 20.68], [5.511, 9.872, 19.673], [3.433, 4.268, 23.284], [5.891, 4.293, 21.138], [6.016, 8.001, 17.678], [2.02, 2.519, 22.802], [3.453, 7.708, 17.306], [2.067, 4.263, 24.759], [8.031, 4.415, 17.793], [3.435, 0.767, 23.285], [8.681, 4.269, 23.299], [10.126, 0.768, 24.819], [9.796, 2.52, 23.007], [0.772, 9.514, 24.391], [0.659, 0.931, 20.482], [8.684, 0.768, 23.296], [2.066, 0.764, 24.755], [9.938, 7.7, 17.151], [9.738, 7.661, 19.272], [2.017, 6.023, 22.806], [10.124, 7.765, 24.823], [7.269, 2.522, 22.813], [8.382, 9.251, 19.128], [1.547, 8.761, 15.286], [0.252, 0.551, 14.476], [8.068, 1.174, 13.831], [2.949, 2.587, 19.151], [4.111, 0.738, 17.234], [9.886, 6.394, 15.188], [3.167, 5.973, 11.968], [9.752, 4.61, 16.783], [8.919, 0.258, 14.952], [0.907, 4.291, 20.053], [5.224, 8.271, 14.902], [3.17, 0.459, 14.565], [3.019, 9.543, 19.097], [9.639, 8.922, 14.238], [1.476, 4.435, 17.591], [8.297, 2.794, 18.929], [7.903, 5.078, 11.826], [9.5, 0.722, 18.816], [8.791, 4.876, 10.42], [5.973, 7.504, 20.438], [6.553, 8.106, 16.01], [4.691, 2.777, 15.187], [1.93, 2.387, 16.223], [3.44, 1.593, 15.799], [3.236, 6.893, 14.648]]}, "structure_after_r2SCAN": {"cell_angstrom": [10.5, 10.5, 30.0], "elements": "O O O O Si O O Si Si Si O O Si O O O O Si Si O O O O O Si Si O Si O O O O O Si Si Si O Si Si Si Si O O O O O O Si O O O O O O O O O O Si Si Si O O Si O O Si O O O Si O O O O O Hf O O Hf O O O O Hf O O O O O O O Hf O Hf O Hf O O Hf O O Hf Hf Hf Hf O Hf Hf O O Hf O O Hf O O O O O O Hf Hf O Hf O O O O O Hf Hf Hf O O Hf O Hf O O Hf O O O O O O O O O Pr O O Mo O O O O O Pr O Mo Pr O O Mo O O Mo Pr", "tags": "10110100000110001001000101100101011111111000110110010101111011101001000121111222212212211111221112221112111221121212212121112112121222221221122211111111111111111111111111", "positions_angstrom": [[4.701, 5.253, 9.958], [8.428, 9.501, 7.323], [1.29, 2.554, 9.481], [1.133, 6.024, 13.369], [6.46, 1.243, 5.847], [7.343, 6.84, 11.816], [7.334, 5.438, 5.564], [0.918, 10.482, 6.361], [5.293, 10.36, 8.092], [8.407, 6.592, 6.022], [3.147, 2.494, 5.93], [9.096, 1.021, 16.328], [6.624, 8.049, 10.99], [2.041, 4.934, 5.9], [6.105, 4.55, 7.814], [6.341, 0.931, 7.439], [5.21, 10.392, 9.685], [0.314, 2.493, 8.174], [7.405, 8.448, 8.019], [1.835, 9.94, 9.994], [0.814, 1.424, 7.083], [8.409, 8.034, 5.192], [5.873, 8.886, 7.63], [6.71, 3.69, 11.703], [0.693, 5.272, 6.768], [5.183, 10.362, 11.316], [5.415, 1.376, 11.823], [3.574, 0.929, 5.975], [9.287, 2.164, 8.567], [5.342, 2.79, 9.625], [3.861, 0.274, 7.451], [3.755, 9.818, 11.793], [2.281, 0.068, 5.463], [0.523, 9.506, 9.16], [0.637, 9.398, 13.997], [1.616, 5.359, 12.024], [4.662, 5.254, 14.954], [1.227, 6.785, 9.464], [9.114, 1.385, 9.984], [5.088, 3.978, 15.806], [2.208, 10.203, 11.552], [7.872, 6.982, 7.514], [10.147, 10.115, 5.412], [5.003, 0.852, 5.177], [6.418, 9.421, 11.821], [0.175, 7.996, 9.587], [0.218, 3.897, 7.433], [6.28, 2.345, 10.875], [1.939, 1.273, 11.765], [9.927, 5.966, 5.997], [1.153, 6.205, 7.995], [5.097, 7.578, 10.772], [7.592, 0.254, 5.186], [1.35, 9.238, 12.538], [3.555, 4.084, 7.94], [7.563, 1.484, 10.382], [2.797, 7.195, 9.657], [9.058, 4.865, 12.971], [1.06, 2.449, 11.11], [6.264, 4.364, 6.182], [3.929, 6.512, 10.574], [9.768, 10.42, 9.669], [0.864, 5.776, 10.652], [4.898, 4.13, 8.854], [9.963, 2.096, 11.191], [6.743, 2.852, 5.732], [3.355, 4.049, 6.315], [1.538, 3.741, 11.944], [0.94, 9.397, 7.565], [4.732, 4.597, 5.626], [8.635, 9.6, 5.714], [7.451, 8.362, 9.64], [4.367, 9.286, 22.73], [3.474, 5.738, 19.101], [8.298, 4.029, 20.952], [7.537, 9.484, 15.576], [1.608, 2.432, 20.467], [7.136, 0.54, 24.49], [1.838, 9.284, 22.524], [0.596, 2.286, 24.112], [7.135, 7.542, 24.502], [1.492, 6.13, 16.007], [7.135, 4.035, 24.496], [4.692, 4.04, 24.539], [4.248, 7.715, 18.837], [4.692, 7.534, 24.541], [4.371, 2.288, 22.725], [8.259, 7.447, 20.889], [7.84, 0.534, 20.717], [6.241, 4.78, 18.616], [3.016, 4.012, 20.929], [3.019, 7.664, 20.767], [5.84, 2.287, 24.119], [9.614, 9.286, 22.733], [4.448, 3.913, 19.238], [4.144, 3.801, 17.134], [7.053, 2.494, 20.449], [4.694, 0.539, 24.541], [7.087, 5.795, 22.541], [5.839, 9.286, 24.122], [0.432, 7.565, 20.695], [0.362, 9.165, 18.643], [1.416, 7.986, 17.169], [0.59, 5.787, 24.115], [3.973, 0.581, 18.993], [1.534, 9.303, 20.394], [1.027, 6.49, 18.574], [3.252, 7.537, 23.01], [5.835, 5.788, 24.122], [7.461, 6.572, 15.326], [6.666, 3.81, 16.088], [8.5, 7.538, 23.024], [3.015, 0.514, 20.83], [7.085, 9.288, 22.537], [7.066, 5.647, 20.367], [4.369, 5.789, 22.722], [9.948, 4.04, 24.543], [8.49, 5.791, 18.801], [1.889, 7.54, 24.488], [5.38, 1.965, 19.376], [9.616, 5.79, 22.729], [1.824, 5.892, 20.373], [6.933, 9.025, 20.408], [5.292, 9.621, 19.406], [3.255, 4.038, 23.007], [5.717, 4.071, 20.862], [5.935, 7.791, 17.414], [1.842, 2.289, 22.524], [3.395, 7.532, 16.991], [1.889, 4.034, 24.481], [7.954, 4.197, 17.537], [3.257, 0.537, 23.007], [8.503, 4.039, 23.022], [9.949, 0.538, 24.542], [9.618, 2.29, 22.729], [0.594, 9.284, 24.114], [0.484, 0.744, 20.256], [8.506, 0.538, 23.019], [1.889, 0.535, 24.478], [9.87, 7.604, 16.937], [9.582, 7.462, 19.044], [1.839, 5.793, 22.528], [9.946, 7.535, 24.546], [7.091, 2.293, 22.535], [8.169, 9.003, 18.865], [1.502, 8.719, 15.179], [0.18, 0.447, 14.242], [7.995, 1.095, 13.745], [2.781, 2.369, 18.857], [3.956, 0.581, 16.938], [9.863, 6.267, 15.025], [3.19, 5.962, 11.926], [9.688, 4.449, 16.561], [8.882, 0.158, 14.818], [0.766, 4.087, 19.735], [5.216, 8.19, 14.653], [3.036, 0.393, 14.289], [2.794, 9.267, 18.744], [9.611, 8.791, 14.093], [1.416, 4.294, 17.353], [8.14, 2.572, 18.676], [7.948, 5.074, 11.689], [9.282, 0.485, 18.668], [8.769, 4.902, 10.238], [5.812, 7.259, 20.147], [6.53, 7.98, 15.772], [4.655, 2.631, 14.875], [1.861, 2.363, 15.908], [3.35, 1.518, 15.518], [3.193, 6.87, 14.594]]}, "notes_on_the_results": {"known_limit": "Where our DFT code holds a lanthanide's 4f shell in the core, it uses pslibrary's PAW files with an added f projector. That projector was set by agreement with VASP, so a repeat in VASP isn't wholly independent. "}, "run_times": ["melt and quench of 2 cells with the learned potential PET-MAD, 64 runs (170 atoms): 4,188 to 8,327 s each on 4 vCPUs (AMD EPYC).", "r²SCAN relaxation in our DFT code, 128 runs (170 atoms): 178 to 1,289 s each on 16 vCPUs (AMD EPYC, Intel Xeon).", "HSE06 single point in our DFT code, 4 runs (170 atoms): 519 to 1,327 s each on 16 vCPUs (AMD EPYC, Intel Xeon)."]}